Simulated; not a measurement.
{"formula": "La4RuIn", "space_group": "F-43m", "property": "Mössbauer parameters", "of": {"nucleus": "99Ru"}, "method": {"name": "r²SCAN", "program": "dft", "known_error": "In our tests its isomer shifts missed 11 measured ones by 0.06 mm/s on average, of a range of 1.9."}, "notes": ["The parameters are for atoms at rest. Velocities are for the γ ray of 89.4 keV. The coupling is eQVzz, for the excited level's tabulated quadrupole moment Q of +231 mb (Stone, IAEA, INDC(NDS)-0833, 2021).", "The isomer shift is against Ru metal, from the density at the nucleus by a straight line that is fitted to the measured shifts of 11 sites. Four of those are complex ions, which we calculated in salts of our own choice. We haven't compared this nucleus's calculated couplings with measured ones.", "Spin–orbit coupling is left out, which can move the gradients at and beside In. In our tests it moved some heavy elements' by next to nothing, and Bi's in Bi₂Se₃ by over half."], "structure": {"cell": {"a": 14.231}, "sites": [["La", "16e", 0.0966, 0.0966, 0.0966], ["La", "24f", 0.3081, 0, 0], ["La", "24g", 0.5591, 0.25, 0.25], ["Ru", "16e", 0.8857, 0.8857, 0.8857], ["In", "16e", 0.3295, 0.3295, 0.3295]], "relaxed_in": "r²SCAN", "starting_structure": "a calculated one from the Alexandria database"}, "values": {"sites": {"Ru": {"isomer_shift_mm_per_s": 0.15, "quadrupole_coupling_mm_per_s": 0.55, "Vzz_1e21_V_per_m2": 7.12, "asymmetry": 0, "Vzz_axis": "along ⟨111⟩"}}}, "ground_state": {"method": "r²SCAN", "program": "dft", "energy_above_hull_meV_per_atom": 9, "magnetic_order": "none"}, "notes_on_the_results": {"notes": ["By Löwdin's projections, Ru's d orbitals hold 7.49 electrons, and dxy + dx²−y² − (dxz + dyz)/2 − dz² is −0.06, with z along the axis of Vzz. These counts move charge from anions to cations, so they compare only between sites with like neighbours, and to about 0.03 electron. A positive imbalance makes Vzz more positive, but uneven p orbitals, which aren't counted, often outweigh it."]}, "run_times": {"this_property": ["r²SCAN single point with electric field gradients (24 atoms, 7×7×7 k-mesh): 18 s on 16 vCPUs (AMD EPYC).", "r²SCAN single point with electric field gradients (24 atoms, 5×5×5 k-mesh): 64 s on 4 vCPUs (Intel Xeon).", "r²SCAN single point (24 atoms, 5×5×5 k-mesh): 2.2 min on 4 vCPUs (Intel Xeon).", "Together these used 18 vCPU-minutes."]}}